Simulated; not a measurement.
{"formula": "InVSbF6", "space_group": "P3", "property": "magnetic ground state among collinear orders", "method": {"name": "r²SCAN+U+rVV10 (U = 1 eV on V)", "program": "dft", "known_error": "On oxides and halides with a U in our tests, it told rightly whether a magnet has a net moment or is an antiferromagnet in 158 of 184, missed measured ordered moments by 0.3 μB on average, and gave an order to 10 of 11 that really have none. Its competing phases and elements may have used one too. Put on one zero, their energies agreed within 0.13 meV per atom in nine of ten, but about one magnetic run in fifty ended in another state."}, "notes": ["The moments are spins alone, and a site's is that within a sphere whose radius is about 0.4 of its atom's shortest bond.", "The values with spin–orbit coupling rest on a further run, with no atom moved and the spins started along c. All the others leave it out.", "In our tests on five chlorides and bromides, the gap in r²SCAN with a U was up to 1.5 eV too narrow. We have tested no fluoride, whose gap may be several eV too narrow.", "With spin–orbit coupling a gap in r²SCAN+U+rVV10 is usually too narrow, so it needn't be nearer the real one than the gap without."], "caution": "Some of these results are doubtful; see the notes after them.", "structure": {"cell": {"a": 5.854, "c": 4.896}, "sites": [["In", "1a", 0, 0, 0], ["V", "1b", "1/3", "2/3", 0.5442], ["Sb", "1c", "2/3", "1/3", 0.4582], ["F", "3d", 0.0687, 0.7336, 0.3378], ["F", "3d", 0.4564, 0.0412, 0.7321]], "relaxed_in": "r²SCAN+U+rVV10 (U = 1 eV on V)", "starting_structure": "a calculated one from the Alexandria database"}, "values": {"magnetic_order": "ferromagnetic", "kind_of_order_is_decided_in_this_method": false, "net_moment_μB_per_formula_unit": 3.0, "magnetisation_T": 0.24, "site_moments_μB": {"V": 2.22}, "with_spin_orbit": {"sizes_of_spin_moments_μB": {"V": 2.22}, "net_spin_moment_μB_per_formula_unit": 3.0}, "without_it_on_the_same_k_points": {"sizes_of_spin_moments_μB": {"V": 2.22}, "net_spin_moment_μB_per_formula_unit": 3.0}, "list_of_orders": [{"order": "spins opposed in all of the V–V pairs at 4.90 Å and none at 5.85 Å", "energy_meV_per_magnetic_atom": -0.2}, {"order": "parallel spins", "energy_meV_per_magnetic_atom": 0}, {"order": "spins opposed in all of the V–V pairs at 4.90 Å and 2/3 at 5.85 Å", "energy_meV_per_magnetic_atom": 0.0}, {"order": "spins opposed in none of the V–V pairs at 4.90 Å and 2/3 at 5.85 Å", "energy_meV_per_magnetic_atom": 0.3}]}, "ground_state": {"method": "r²SCAN+U+rVV10", "program": "dft", "energy_above_hull_meV_per_atom": 248}, "notes_on_the_results": {"notes": ["By their coarse meshes of k-points, the list's energies can be several meV off.", "The lowest orders that were compared lie within 1 meV per magnetic atom of each other, so in this method the crystal would order only below about 10 K, if at all, unless other pairs of spins couple more strongly.", "The magnetic order is undecided, since the lowest states are too close to rank with confidence. One of them has opposed spins and no net moment, and the values are for another.", "No state is clearly lower than this one, of those found from nine collinear starts. The list's distances and energies, per V, are from rougher runs with fewer k-points, on the structure relaxed from parallel spins. With the full k-points, and relaxed only where that promised a gain, the best other state lies 0.2 meV per V lower. That is so slight that parallel spins are shown by convention. The gap depends on the order: in r²SCAN+U+rVV10 and on the same k-points, another state, with opposed spins and no net moment, has a gap that is 0.11 eV wider. The list leaves out the state without moments, which lies at +3352."]}}